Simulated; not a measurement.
{"formula": "MgMnUO6", "space_group": "P4_2nm", "property": "band gap", "method": {"name": "HSE06, without phonons or spin–orbit coupling, but for the values that name the coupling", "program": "dft", "known_error": "In our tests on 44 magnetic insulators of 3d metals, HSE06 missed the measured gap, mostly an edge of absorption, by 0.7 eV on average, and was usually too wide."}, "notes": ["The least direct gap is taken within one spin.", "HSE06's band edges were sought on its k-mesh, at points where the ground state's bands lie at or near their edges, and where its own levels pointed to a narrower gap. So a place that symmetry doesn't fix is usually taken from those bands, and is only rough.", "Excitations within a partly filled d shell can absorb light far below this gap.", "That is with the moments along c, and is only an estimate, since a magnet's band edges may be other states in the two methods.", "Coordinates of k are in the reciprocal axes of the conventional cell.", "The remaining notes are on the crystal's structure and ground state.", "r²SCAN+U can choose the wrong magnetic order, or give one to a crystal that really has none."], "values": {"band_gap_eV": 2.71, "gap_type": "between opposite spins", "valence_top_at": "Γ", "conduction_bottom_at": "A", "least_direct_gap_eV": 2.97, "least_direct_gap_at": "near k = (0.24, 0.24, 0)", "band_gap_with_spin_orbit_eV": 2.69, "sizes_of_the_largest_moments_within_atomic_spheres_μB": {"Mn": 2.65}}, "structure": {"cell": {"a": 4.702, "c": 9.292}, "sites": [["Mg", "2a", 0, 0, 0], ["Mn", "2a", 0, 0, 0.3298], ["U", "2a", 0, 0, 0.6653], ["O", "4c", 0.187, 0.187, 0.4863], ["O", "4c", 0.1863, 0.1863, 0.1756], ["O", "4c", 0.2096, 0.2096, 0.8297]], "relaxed_in": "r²SCAN+U (U = 1.7 eV on Mn and 1 eV on uranium)", "starting_structure": "a calculated one from the Alexandria database"}, "ground_state": {"method": "r²SCAN+U", "program": "dft", "energy_above_hull_meV_per_atom": 45, "band_gap_eV": 1.67, "band_gap_with_spin_orbit_eV": 1.64, "magnetic_order": "ferromagnetic"}, "notes_on_the_results": {"notes": ["The valence top is in the minority spin, and the conduction bottom in the other.", "The gap with spin–orbit coupling is HSE06's, less the 0.02 eV that the coupling takes from the gap in r²SCAN+U on this structure."]}, "run_times": {"this_property": ["HSE06 single point with band energies (18 atoms, 75 k-points, bands at 7 k-points, spin-polarised): 7.5 min on 16 vCPUs (Intel Xeon)."]}}